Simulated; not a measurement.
{"formula": "ScAg", "space_group": "Pm-3m", "property": "relaxed structure and ground state", "method": {"name": "r²SCANh", "program": "dft", "in_general": "The crystal is relaxed with density functional theory in a plane-wave PAW code, using r²SCANh, a hybrid of r²SCAN with a tenth of exact exchange, with spin. DFT starts from a learned potential's guess (PET-MAD or PET-OMat) where that lies near the starting structure, and from the starting structure too where the guess goes far. A few collinear magnetic orders are tried wherever a moment survives, and the relaxation keeps the starting symmetry unless such an order lowers it. All this is at 0 K, for perfectly ordered crystals, without zero-point energy, spin–orbit coupling, a Hubbard U or long-range dispersion forces. Here r²SCAN relaxes each crystal first and searches its magnetic orders. r²SCANh then relaxes it again on a coarser k-mesh, and its energy is corrected to the usual mesh by the change that r²SCAN shows between the two. That leaves an error of about 2 meV per atom in an insulator, and up to 20 in a metal. Where both functionals give a crystal no moments and a gap of over 0.15 eV, and r²SCAN shows that the coarser mesh displaces its structure, that is corrected in the same way."}, "notes": ["r²SCANh began from r²SCAN's result, and ran on a coarser k-mesh. Its energy is corrected to the usual mesh by the change that r²SCAN shows between the two, which in a metal leaves it uncertain by 5 to 20 meV per atom."], "structure": {"cell": {"a": 3.415}, "sites": [["Sc", "1a", 0, 0, 0], ["Ag", "1b", 0.5, 0.5, 0.5]], "relaxed_in": "r²SCANh", "starting_structure": "a measured one from the Crystallography Open Database", "before_relaxation": {"space_group": "Pm-3m", "cell": {"a": 3.412}, "sites": [["Sc", "1a", 0, 0, 0], ["Ag", "1b", 0.5, 0.5, 0.5]]}}, "values": {"volume_Å3_per_atom": 19.92, "density_g_per_cm3": 6.37, "formation_energy_eV_per_atom": -0.256, "band_gap_eV": 0.0, "magnetic_order": "none"}, "measured": ["Measured at an unlisted temperature: a = 3.412 Å (Transactions of the Metallurgical Society of AIME 224, 1082, 1962; COD 1509537). The relaxed volume is 0.3% larger."], "notes_on_the_results": {"notes": ["Relaxed ScAg: space group Pm-3m, 2 atoms in the primitive cell, 19.92 Å³ per atom, 6.37 g/cm³", "Neighbours: Sc has 8 Ag at 2.96 Å and 6 Sc at 3.42 Å. Ag has 8 Sc at 2.96 Å and 6 Ag at 3.42 Å.", "Formation energy: −0.256 eV per atom, from hcp Sc (space group P6_3/mmc, ferromagnetic in the lowest state that our search found in r²SCANh, unlike the real metal; the moments lower it by about 75 meV per atom) and fcc Ag (space group Fm-3m).", "Magnetism: no moments. No lower state with moments came from a search in r²SCAN.", "r²SCAN had relaxed the crystal to 19.92 Å³ per atom.", "Band gap (r²SCANh): none, so it is a metal."]}, "run_times": {"this_calculation": ["r²SCAN single point, 12 runs: from 3 s (2 atoms, 1,372 k-points, spin-polarised, light settings) to 7 s (4 atoms, 864 k-points, spin-polarised, light settings) on 4 vCPUs, summing to 58 s.", "r²SCAN relaxation, 2 runs (2 atoms): 6 s (5,324 k-points, 3 steps) and 8 s (2,916 k-points, 5 steps) on 4 vCPUs.", "r²SCANh relaxation (2 atoms, 1,024 k-points, 2 steps): 1.8 min on 16 vCPUs (AMD EPYC).", "Together these used 34 vCPU-minutes."]}}